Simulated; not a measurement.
{"material": "amorphous Si₂₉Ga₈Te₆₃", "family": "infrared chalcogenide glasses", "design": {"base": "Te", "second": "Ga", "second_percent": 8, "third": "Si", "third_percent": 29, "fourth": null, "fourth_percent": 0}, "nominal_atomic_percent": {"Ga": 8.0, "Si": 29.0, "Te": 63.0}, "method": "One cell of this glass, which learned potentials quenched from the melt and DFT then relaxed. One cell's values scatter about the glass's. The melts were cooled under a load, which was chosen to bring six trial glasses near their measured densities. So fast a quench leaves more disorder than a real glass has, and the composition may really crystallise or unmix. VASP then calculated the cells in r²SCAN+rVV10 at one k-point, without spin. A cell counts as relaxed if no force is over 0.15 eV/Å. A learned potential proposes how the ions follow a strain or a field, and directions in which it slides are pinned. That can leave one cell's modulus a fifth too high. The moduli are Voigt's averages, an upper bound. Neighbours are counted within 0.4 Å of the sum of their covalent radii but not across four-membered rings, and their means are over the atoms. The mean bond length averages each kind of bond's median. The formation energy is from the elements' crystals and molecules, whose runs had their own cutoff and k-meshes, with no correction. The electrons' responses are plain r²SCAN's. The spectrum is of independent electrons on a finer mesh, with the empty bands raised by HSE06's shift. Tauc's line is fitted where α is 100,000 to 400,000 per cm. The index is at 1550 nm, from that spectrum alone. The index leaves out the defects' absorption, below the Tauc gap or under 0.25 eV in r²SCAN. A nearly gapless cell's index can be a fifth from the others'.", "check_against_measurements": {"summary": "Against measurements on chalcogenide films and glasses, this method's mean error, and its root-mean-square error in a change, were: density 3% low and 4% (32 cases, and 1 with no value); Young's modulus 14% low and 20% (32 cases); index 7% high and 11% (18 cases); dielectric constant κ 4% high and 24% (8 cases, and 2 with no value); Tauc gap 22% low and 29% (27 cases). Over amorphous materials of all sorts, they were 1% high and 2% for 50 bond lengths, and 1% high and 13% for 53 coordination numbers. Between like materials the Tauc gap did no better than predicting no change. There were too few cases to judge dielectric constant κ. No formation energy or thermal conductivity was compared.", "properties": {"density": {"bar": "met", "least_change_taken_as_resolved": "10%"}, "Young's modulus": {"bar": "missed, with an error in a change of 20%, against a bar of 13% and 44% for predicting no change", "least_change_taken_as_resolved": "22%"}, "refractive index": {"bar": "missed, with an error in a change of 11%, against a bar of 3.5% and 22% for predicting no change", "least_change_taken_as_resolved": "13%"}, "mean bond length": {"bar": "missed, with an error in a change of 2.7% among films, against a bar of 2% and 22% for predicting no change", "least_change_taken_as_resolved": "4%"}, "mean coordination number": {"bar": "missed, with an error in a change of 13% (15% among films), against a bar of 10% and 69% for predicting no change", "least_change_taken_as_resolved": "17%"}}, "failed": {"Tauc gap, between like materials": "an error in a change of 29%, against a bar of 9% and 24% for predicting no change"}}, "atoms_in_the_cell": {"Ga": 8, "Si": 29, "Te": 63}, "density_g_per_cm3": 4.31, "youngs_modulus_gpa": 18.169, "mean_coordination": 2.84, "mean_bond_length_angstrom": 2.553, "formation_energy_ev_per_atom": -0.041, "static_dielectric_constant": 9.992, "refractive_index": 2.838, "tauc_gap_ev": 1.449, "bulk_modulus_gpa": 14.032, "shear_modulus_gpa": 7.074, "electronic_dielectric_constant": 7.642, "hse06_gap_between_levels_at_gamma_ev": 1.19, "failures": [], "structure_from_the_learned_potential": {"cubic_cell_side_angstrom": 15.295, "positions_angstrom": {"Ga": [[9.426, 11.018, 12.355], [11.932, 1.641, 6.052], [0.115, 9.023, 5.221], [10.952, 2.545, 1.502], [12.638, 8.843, 3.695], [0.598, 14.2, 14.215], [9.167, 1.773, 8.56], [3.925, 2.317, 2.065]], "Si": [[4.098, 11.073, 6.018], [3.437, 3.108, 11.304], [1.986, 0.655, 9.046], [2.037, 2.842, 8.285], [5.975, 12.975, 3.599], [13.796, 12.411, 10.952], [9.367, 5.444, 8.949], [7.559, 11.58, 4.724], [8.322, 14.794, 6.155], [3.55, 8.099, 12.797], [14.322, 13.919, 7.397], [3.452, 8.825, 5.787], [2.052, 0.351, 5.426], [11.308, 7.202, 11.568], [14.309, 1.316, 0.423], [7.101, 7.6, 4.583], [4.836, 5.204, 3.133], [8.585, 7.069, 7.435], [13.386, 10.391, 12.109], [13.534, 8.014, 14.859], [8.614, 9.433, 4.624], [5.296, 7.397, 6.125], [11.505, 4.457, 8.803], [7.309, 2.445, 0.87], [4.575, 12.551, 15.141], [5.873, 10.969, 12.209], [1.605, 4.626, 11.425], [6.519, 9.627, 14.02], [0.093, 7.438, 13.538]], "Te": [[1.597, 9.014, 7.567], [11.273, 9.675, 10.853], [1.521, 2.781, 5.829], [9.297, 1.841, 5.794], [2.165, 12.67, 0.393], [5.877, 7.302, 13.309], [13.152, 10.515, 14.607], [3.106, 0.609, 11.304], [8.6, 5.726, 5.296], [12.435, 2.614, 14.678], [4.902, 3.811, 13.269], [11.306, 2.27, 9.99], [6.119, 7.198, 2.301], [4.372, 5.107, 5.619], [5.012, 10.19, 0.638], [9.02, 6.287, 11.288], [3.66, 12.033, 3.753], [13.837, 14.138, 0.524], [9.824, 4.877, 1.907], [14.091, 10.987, 4.129], [11.652, 13.756, 10.725], [14.112, 11.613, 8.52], [4.251, 3.758, 8.965], [12.582, 4.112, 6.516], [2.885, 4.654, 1.674], [12.923, 6.304, 9.826], [6.141, 15.112, 4.917], [8.095, 14.686, 8.659], [13.897, 7.229, 1.883], [14.791, 0.413, 9.047], [9.025, 0.74, 1.388], [2.38, 11.789, 7.729], [8.289, 4.423, 14.968], [0.723, 13.105, 11.829], [7.542, 3.752, 8.876], [7.642, 10.854, 10.475], [6.328, 13.808, 1.224], [6.256, 7.485, 8.431], [9.638, 12.979, 4.976], [0.183, 4.121, 9.394], [13.419, 7.463, 5.767], [2.791, 6.767, 10.791], [0.088, 14.092, 5.099], [6.333, 3.092, 3.185], [11.933, 14.554, 7.094], [2.096, 8.198, 14.843], [8.925, 9.757, 14.557], [0.009, 4.895, 13.345], [12.382, 1.229, 3.388], [15.196, 8.769, 11.363], [6.383, 11.44, 6.965], [9.749, 9.272, 6.914], [14.781, 2.374, 2.692], [1.089, 1.49, 14.31], [2.175, 8.277, 3.723], [2.912, 0.125, 3.036], [5.607, 13.351, 12.974], [11.6, 6.64, 13.986], [10.526, 13.218, 13.159], [3.528, 14.795, 7.377], [3.575, 10.267, 11.504], [5.205, 1.481, 14.963], [10.219, 9.234, 2.721]]}}, "structure_relaxed_by_dft": {"cubic_cell_side_angstrom": 15.363, "positions_angstrom": {"Ga": [[9.555, 11.164, 12.244], [11.962, 1.754, 5.946], [0.158, 8.715, 5.421], [10.964, 2.584, 1.463], [12.428, 8.581, 3.378], [0.713, 14.314, 14.182], [9.166, 1.926, 8.557], [3.968, 2.194, 2.141]], "Si": [[4.049, 11.094, 6.013], [3.505, 3.039, 11.47], [1.964, 0.56, 9.225], [2.109, 2.723, 8.426], [5.96, 13.052, 3.601], [14.023, 12.595, 11.158], [9.427, 5.617, 8.952], [7.552, 11.715, 4.73], [8.307, 14.952, 6.172], [3.651, 8.097, 12.707], [14.283, 14.017, 7.537], [3.406, 8.858, 5.861], [1.995, 0.249, 5.49], [11.425, 7.328, 11.589], [14.405, 1.342, 0.362], [7.014, 7.704, 4.549], [4.812, 5.163, 3.172], [8.586, 7.174, 7.41], [13.496, 10.529, 12.169], [13.656, 8.1, 14.832], [8.505, 9.549, 4.577], [5.273, 7.453, 6.128], [11.536, 4.596, 8.853], [7.324, 2.43, 0.903], [4.708, 12.599, 15.148], [6.003, 10.97, 12.093], [1.699, 4.583, 11.564], [6.634, 9.607, 13.889], [0.174, 7.533, 13.552]], "Te": [[1.564, 8.872, 7.664], [11.439, 9.788, 10.831], [1.533, 2.681, 5.973], [9.315, 1.924, 5.781], [2.325, 12.885, 0.376], [5.912, 7.238, 13.372], [13.174, 10.566, 14.666], [3.155, 0.526, 11.45], [8.557, 5.854, 5.265], [12.458, 2.552, 14.696], [5.002, 3.728, 13.412], [11.323, 2.382, 9.979], [6.0, 7.208, 2.296], [4.334, 5.156, 5.661], [5.211, 10.227, 0.504], [9.1, 6.496, 11.288], [3.746, 11.869, 3.65], [14.053, 14.209, 0.484], [9.793, 4.906, 1.855], [13.521, 10.418, 5.088], [12.266, 14.381, 11.471], [14.034, 11.75, 8.705], [4.363, 3.577, 9.105], [12.702, 4.234, 6.608], [2.857, 4.508, 1.743], [13.053, 6.321, 9.917], [6.069, 15.18, 4.991], [8.083, 14.907, 8.674], [14.072, 7.311, 1.825], [14.814, 0.435, 9.191], [9.073, 0.736, 1.384], [2.298, 11.887, 7.692], [8.237, 4.396, 14.998], [0.995, 12.981, 11.934], [7.58, 3.947, 8.858], [7.771, 11.048, 10.362], [6.393, 13.87, 1.235], [6.26, 7.607, 8.421], [9.632, 13.103, 5.038], [0.259, 4.012, 9.554], [13.057, 7.608, 5.82], [2.828, 6.705, 10.782], [15.319, 14.128, 5.209], [6.339, 3.068, 3.234], [11.943, 14.799, 7.161], [2.212, 8.345, 14.766], [9.047, 9.741, 14.366], [0.037, 4.992, 13.413], [12.454, 1.305, 3.347], [15.246, 8.856, 11.396], [6.336, 11.502, 6.954], [9.7, 9.4, 6.836], [14.86, 2.439, 2.636], [1.077, 1.562, 14.259], [2.074, 8.325, 3.761], [2.858, 0.023, 3.112], [5.734, 13.32, 12.957], [11.731, 6.685, 13.998], [10.671, 13.203, 13.367], [3.414, 14.654, 7.503], [3.802, 10.16, 11.231], [5.218, 1.369, 15.118], [10.076, 9.319, 2.596]]}}, "run_times": ["melt and quench on a learned NEP in LAMMPS, and an anneal on PET-MAD-S 1.6, 6 runs (100 atoms): 722 to 1,086 s each on 4 vCPUs (AMD EPYC).", "r²SCAN+rVV10 relaxation in VASP, 6 runs (100 atoms): 335 to 1,152 s each on 16 vCPUs (AMD EPYC, Intel Xeon).", "r²SCAN response to a field in VASP, 4 runs (100 atoms): 1,096 to 4,306 s each on 16 vCPUs (AMD EPYC, Intel Xeon).", "r²SCAN+rVV10 force constants in VASP, 4 runs (100 atoms): 498 to 764 s each on 16 vCPUs (AMD EPYC).", "r²SCAN+rVV10 elastic constants in VASP, 6 runs (100 atoms): 857 to 1,865 s each on 16 vCPUs (AMD EPYC, Intel Xeon).", "HSE06 levels in VASP, 4 runs (100 atoms): 131 to 270 s each on 16 vCPUs (AMD EPYC, Intel Xeon).", "r²SCAN optical spectrum in VASP, 4 runs (100 atoms): 460 to 869 s each on 16 vCPUs (AMD EPYC, Intel Xeon)."]}